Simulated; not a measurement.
{"formula": "Sr2InAlTe5", "space_group": "Cmc2_1", "property": "effective masses", "method": {"name": "r²SCAN+rVV10 without spin–orbit coupling or phonons, as the bare bands' conductivity masses, averaged over each edge's carriers at 300 K", "program": "The DFT code and BoltzTraP2 26.3.1", "known_error": "In our tests against HSE06 with spin–orbit coupling, r²SCAN's mean masses were 8% off for the electrons of 12 semiconductors and 13% off for the holes of nine, which were mostly too light."}, "notes": ["A carrier's mass is the harmonic mean over directions.", "The distance to the next band is the least at one k-point, among the states within 0.1 eV of the edge.", "Spin–orbit coupling on its heavy atoms can change the masses markedly.", "Coordinates of k are in the reciprocal axes of the conventional cell.", "The remaining notes are on the crystal's structure and ground state.", "Without spin–orbit coupling, a narrow gap in r²SCAN+rVV10 of a compound of Sb, Te, Hg or Tl can be too wide as well as too narrow.", "With spin–orbit coupling a gap in r²SCAN+rVV10 is usually too narrow, so it needn't be nearer the real one than the gap without."], "structure": {"cell": {"a": 4.3, "b": 20.609, "c": 13.324}, "sites": [["Sr", "4a", 0, 0.1119, 0], ["Sr", "4a", 0, 0.1174, 0.3791], ["In", "4a", 0, 0.2274, 0.6523], ["Al", "4a", 0, 0.4336, 0.23], ["Te", "4a", 0, 0.044, 0.6198], ["Te", "4a", 0, 0.28, 1.0017], ["Te", "4a", 0, 0.3132, 0.2994], ["Te", "4a", 0, 0.3616, 0.6863], ["Te", "4a", 0, 0.4946, 0.3986]], "relaxed_in": "r²SCAN+rVV10", "starting_structure": "a calculated one from the Alexandria database"}, "values": {"electron_mass_mₑ": 0.79, "electron_masses_by_direction_mₑ": {"along c": 0.46, "along a": 0.94, "along b": 1.8}, "electron_density_of_states_mass_mₑ": 1.7, "effective_density_of_conduction_states_at_300_K_per_cm3": 5.7e+19, "conduction_bottom_at": "near k = (0.38, 0.11, 0)", "distance_to_the_next_conduction_band_eV": 0.13, "hole_mass_mₑ": 1.1, "hole_masses_by_direction_mₑ": {"along c": 0.52, "along a": 1.8, "along b": 3.2}, "hole_density_of_states_mass_mₑ": 1.8, "effective_density_of_valence_states_at_300_K_per_cm3": 6.1e+19, "valence_top_at": "Γ", "distance_to_the_next_valence_band_eV": 0.0}, "ground_state": {"method": "r²SCAN+rVV10", "program": "dft", "energy_above_hull_meV_per_atom": 42, "magnetic_order": "none"}, "run_times": {"this_property": ["r²SCAN+rVV10 single point with band energies, 7 runs (18 atoms, 81 k-points): from 16 s (bands at 28 k-points) to 2.3 min (bands at 320 k-points) on 16 vCPUs, summing to 6.3 min.", "BoltzTraP2, band interpolation and Boltzmann transport (18 atoms, 9 bands, 506 irreducible k-points): 20 s on 4 vCPUs (AMD EPYC).", "Together these used 1.7 vCPU-hours."]}}